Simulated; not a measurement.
{"formula": "Ti2TaAuC", "space_group": "P4/mmm", "property": "relaxed structure and formation energy", "method": {"name": "r²SCAN", "program": "our DFT code", "known_error": "On alloys and other crystals with few anions or none in our tests, it missed measured formation enthalpies by 0.05 eV per atom and volumes by 1.5% on average. Its competing phases and elements may have used any of our builds. Put on one zero, their energies agreed within 0.13 meV per atom in nine of ten, but about one magnetic run in fifty ended in another state."}, "notes": ["A learned potential took the relaxation's first steps, and DFT finished it. No distortion of lower symmetry was looked for, except any that an order of spins or orbitals brings, so the crystal may be unstable against one.", "The values with spin–orbit coupling rest on a further run, with no atom moved and the spins started along c. All the others leave it out. In our tests on six compounds, our DFT code and VASP differed by 0.01 eV per atom on average in the coupling's effect on the formation energy.", "The hull is built from a list of measured and predicted phases of these elements, in the same method. Most of those were relaxed by a learned potential and then loosely by DFT, which in a few left the potential's cell as it was.", "In our tests the cohesive energies of 22 transition metals missed by 0.4 eV per atom on average, and a compound carries its elements' errors in proportion.", "The states at the Fermi level are averaged over about 0.1 eV.", "The formation energy is relative to ω-Ti (lower in r²SCAN than its usual form), bcc Ta, fcc Au and graphite.", "Our list of phases has no other structure of this formula, so none was compared."], "caution": "Some of these results are doubtful; see the notes after them.", "structure": {"cell": {"a": 4.165, "c": 4.268}, "sites": [["Ti", "2e", 0, 0.5, 0.5], ["Ta", "1a", 0, 0, 0], ["Au", "1c", 0.5, 0.5, 0], ["C", "1b", 0, 0, 0.5]], "relaxed_in": "r²SCAN", "before_relaxation": {"source": "a calculated one from the Alexandria database", "space_group": "P4/mmm", "cell": {"a": 4.195, "c": 4.28}, "sites": [["Ti", "2e", 0, 0.5, 0.5], ["Ta", "1a", 0, 0, 0], ["Au", "1c", 0.5, 0.5, 0], ["C", "1b", 0, 0, 0.5]]}}, "values": {"formation_energy_eV_per_atom": -0.56, "energy_above_hull_meV_per_atom": 106, "cohesive_energy_eV_per_atom": 6.23, "band_gap_eV": 0.0, "states_at_fermi_level_per_eV_per_atom": 0.79, "unenhanced_sommerfeld_coefficient_mJ_per_K2_per_mol_of_atoms": 1.85, "density_g_per_cm3": 10.89, "volume_Å3_per_atom": 14.81, "magnetic_order": "ferromagnetic", "kind_of_order_is_decided_in_this_method": true, "net_moment_μB_per_formula_unit": 0.95, "formation_energy_with_spin_orbit_eV_per_atom": -0.581, "band_gap_with_spin_orbit_eV": 0.0, "states_at_fermi_level_with_spin_orbit_per_eV_per_atom": 0.76, "dimensions_of_bonding": 3, "is_polar": false, "nearest_neighbours_Å": {"Ti–C": 2.08, "Ta–C": 2.13, "Ta–Au": 2.95}, "neighbours": {"Ti": "2 C at 2.08 Å (180° apart), 4 Ti at 2.95 Å, 4 Ta at 2.98 Å and 4 Au at 2.98 Å", "Ta": "2 C at 2.13 Å (180° apart), 4 Au at 2.95 Å and 8 Ti at 2.98 Å", "Au": "4 Ta at 2.95 Å and 8 Ti at 2.98 Å [cuboctahedron]", "C": "4 Ti at 2.08 Å and 2 Ta at 2.13 Å [CTi₄Ta₂ octahedron]"}, "lowest_mixture_of_other_formulas": [{"formula": "Ti3AuC", "space_group": "Pm-3m", "share_of_atoms": 0.5, "formation_energy_eV_per_atom": -0.721, "structure_is_from": "Alexandria"}, {"formula": "Ta2C", "space_group": "P-3m1", "share_of_atoms": 0.3, "formation_energy_eV_per_atom": -0.698, "structure_is_from": "the Materials Project"}, {"formula": "TiAu", "space_group": "Pmma", "share_of_atoms": 0.2, "formation_energy_eV_per_atom": -0.478, "structure_is_from": "the Materials Project"}], "energy_above_that_mixture_meV_per_atom": 106}, "notes_on_the_results": {"notes": ["DFT often gives a metal weak moments that the real one lacks, so this one's may not be real."]}, "run_times": {"relaxation_and_ground_state": ["The learned potential PET-MAD, first guess at the structure, which DFT may not use (5 atoms): 10 s on 4 vCPUs (Intel Xeon).", "Our DFT code, r²SCAN single point, 10 runs: from 4 s (5 atoms, 128 k-points, spin-polarised) to 64 s (10 atoms, 294 k-points, spin-polarised, light settings) on 4 vCPUs, summing to 4.7 min.", "Our DFT code, r²SCAN single point (20 atoms, 147 k-points, spin-polarised, light settings): 11 s on 16 vCPUs (AMD EPYC).", "Our DFT code, r²SCAN relaxation (5 atoms, 490 k-points, spin-polarised, 5 steps): 36 s on 4 vCPUs (Intel Xeon).", "Our DFT code, r²SCAN relaxation, 6 runs (spin-polarised): from 9 s (10 atoms, 245 k-points, 4 steps) to 50 s (20 atoms, 288 k-points, 3 steps) on 16 vCPUs, summing to 2.5 min.", "Our DFT code, r²SCAN single point with band energies (5 atoms, 1,152 k-points, bands at 270 k-points, spin-polarised): 7 s on 16 vCPUs (AMD EPYC).", "Our DFT code, r²SCAN single point with density of states (5 atoms, 250 k-points, 2,000-point k-mesh for the density of states, spin-polarised): 26 s on 4 vCPUs (Intel Xeon).", "Our DFT code, r²SCAN+SOC single point with density of states (5 atoms, 250 k-points, 2,000-point k-mesh for the density of states): 13 s on 16 vCPUs (Intel Xeon).", "Together these used 73 vCPU-minutes."]}}